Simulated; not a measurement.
{"formula": "Ca3BN3", "space_group": "P4/mmm", "property": "point defect", "of": {"defect": "N vacancy", "site": ["N", "1c", 0.5, 0.5, 0]}, "method": {"name": "HSE06 supercell at one k-point, with the atoms held where r²SCAN left them after a search in PBEsol, and corrected for its size", "program": "VASP 6.6.1, with our DFT code for the band gap and the permittivities, and pydefect 0.10.1 for the correction", "known_error": "Seven anion vacancies' levels were 0.5 eV from measured ones on average."}, "notes": ["A shallow level's depth isn't the hybrid's own, since the model takes its mass and permittivity from the study in r²SCAN."], "caution": "Some of these results are doubtful; see the notes after them.", "structure": {"cell": {"a": 3.548, "c": 8.108}, "sites": [["Ca", "1a", 0, 0, 0], ["Ca", "2h", 0.5, 0.5, 0.2771], ["B", "1b", 0, 0, 0.5], ["N", "1c", 0.5, 0.5, 0], ["N", "2g", 0, 0, 0.334]], "relaxed_in": "r²SCAN", "starting_structure": "a measured one from the Crystallography Open Database"}, "values": {"host_band_gap_eV": 1.33, "stable_charges": [2, 1, 0], "further_charges_may_be_stable": true, "transition_levels": [{"charges": "+2/+1", "above_valence_band_eV": 0.84, "below_conduction_band_eV": 0.49}, {"charges": "+1/0", "above_valence_band_eV": 1.3, "below_conduction_band_eV": 0.02, "kind": "shallow donor"}]}, "ground_state": {"method": "r²SCAN", "program": "our DFT code", "energy_above_hull_meV_per_atom": 0, "magnetic_order": "none"}, "notes_on_the_results": {"notes": ["Charges from +3 to +1 were calculated, in a supercell of 56 atoms whose images lie 10.0 Å apart. There, at one mean-value k-point, away from Γ, VASP relaxed six defect structures with PBEsol, and then, with r²SCAN, the best at each charge that the defect held. A relaxation stops, often at its first step in the second functional, once it is predicted to gain under 4 meV more in the first or 8 meV in the second, and that gain is counted. One that runs out of steps may have up to 50 meV left. The size correction (after Kumagai and Oba) uses a static permittivity of 14.7 to 16.2 by axis. Of two sites it is on the one that is lowest at a charge of +3, by 2.20 eV in PBEsol. Its other charges were started only there, and on another site its levels may differ.", "VASP then ran HSE06 on three of the defect's structures and on the perfect cell, with the atoms held. Those are the states that were stable in r²SCAN or might become so, and the hybrid hasn't tested any other charge. The valence-band top is the perfect cell's highest level, moved by r²SCAN's step from its k-point to the true top, and the gap of 1.3 eV is HSE06's by our DFT code.", "As the Fermi level rises through the gap, the defect's charge goes from +2 to +1, then 0. (+2/+1) lies 0.84 eV above the valence-band top and 0.49 eV below the conduction-band bottom. (+1/0) is shallow: no supercell had that charge, and a hydrogen-like model with a calculated band mass of 0.4 free-electron masses binds it by roughly 0.022 eV. No negative state was found to be stable in the gap.", "Counting from the valence-band top, the study from r²SCAN's energies, in the same gap, has (+2/+1) at 0.88 eV; (+1/0) shallow, about 0.022 eV from the conduction-band bottom by a hydrogen-like model.", "At a charge of +2, with one unpaired electron and 51% of the atoms' spin on two Ca and two N, its 6 nearest Ca (at first 2.25 to 2.51 Å away) move about 0.15 Å outwards. At a charge of +1, its 6 nearest Ca (at first 2.25 to 2.51 Å away) move about 0.1 Å outwards.", "No run was made at a charge of 0, so a deeper state there isn't ruled out. No run was made at a negative charge, since the search stops where PBEsol shows no level of the defect's own for more electrons, so such a state isn't ruled out.", "The remaining notes are on the crystal's structure and ground state.", "At its size, the gap in r²SCAN is typically 20 to 40% too narrow, by our tests, and can be under half the real one."]}, "run_times": {"this_property": ["Our DFT code, r²SCAN single point (7 atoms, 100 k-points): 6 s on 4 vCPUs (AMD EPYC).", "Our DFT code, HSE06 single point (7 atoms, 144 k-points): 15 s on 16 vCPUs (AMD EPYC).", "Our DFT code, r²SCAN single point with band energies (7 atoms, 216 k-points, bands at 4 k-points): 6 s on 4 vCPUs (AMD EPYC).", "Our DFT code, r²SCAN DFPT Γ-point phonons, permittivity and Born charges with their ground state (7 atoms, 216 k-points, further k-points of its own for the field's response): 26 s on 16 vCPUs (AMD EPYC).", "pydefect, finite-size charge corrections, 12 runs: 2 to 3 s each on 4 vCPUs, summing to 30 s.", "Its runs, timed or not, include those on the perfect crystal, and the semilocal search for the defect's structures."]}}